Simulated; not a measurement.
{"formula": "ZnSiP2", "space_group": "I-42d", "property": "the elastic constants, and the bulk, shear and Young's moduli", "method": {"name": "small strains, starting from the crystal as relaxed in PBE", "program": "our DFT code", "run_in": "PBE", "as_run": ["Our DFT code strained the relaxed crystal, in PBE."], "in_general": "The cell is strained slightly along each independent direction, its atoms are relaxed, and the elastic constants are read from the stresses, in the ground state's own method and magnetic order. The moduli are Hill's means for a dense polycrystal at 0 K. They say how a perfect crystal gives at first, and nothing of when it yields or breaks. Our DFT code, VASP or ABINIT gives the forces and stresses, and our own scripts fit the constants to them. Outside our DFT code they also relax the atoms, and they correct VASP's stress for its cutoff."}, "notes": ["Our DFT code strained the relaxed crystal, in PBE."], "structure": {"cell": {"a": 5.417, "c": 10.54}, "sites": [["Zn", "4a", 0, 0, 0], ["Si", "4b", 0, 0, 0.5], ["P", "8d", 0.2672, 0.25, 0.125]], "relaxed_in": "PBE", "starting_structure": "a calculated one from the Open Quantum Materials Database"}, "values": {"bulk_modulus_in_GPa": 84, "shear_modulus_in_GPa": 54, "Young's_modulus_in_GPa": 133}, "notes_on_the_results": {"notes": ["Elastic constants in GPa (atoms relaxed under strains of about 1%, x along a and y in the plane of a and b): C₁₁ = 135, C₁₂ = 56.3, C₁₃ = 61.1, C₃₃ = 133, C₄₄ = 69.7, C₆₆ = 67.5.", "A polycrystal, by Hill's mean: bulk modulus 84.4 GPa, shear modulus 53.9 GPa, Young's modulus 133 GPa, Poisson's ratio 0.24."]}, "run_times": {"this_calculation": ["Our DFT code, PBE relaxation in a fixed cell for the elastic constants, 4 runs (8 atoms, 147 k-points, 5 steps): 11 to 17 s each on 4 vCPUs (AMD EPYC), summing to 56 s."]}}